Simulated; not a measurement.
{"formula": "Sr3HfRuO7", "space_group": "I4mm", "property": "magnetic moments under pressure", "method": {"name": "r²SCAN, from cells of slightly less and more volume with the shape and atoms relaxed, at 0 K", "program": "dft", "known_error": "In our tests of r²SCAN on three strongly magnetic metals, the net moment's fall with pressure was within 12% of the measured one in two of them, but three times too small in YFe₂, and in 29 crystals whose d ln m/d ln V was 1 or more, another meta-GGA found no magnetic order in half, and typically differed by a factor of two in the rest."}, "notes": ["The values leave out spin–orbit coupling.", "The remaining notes are on the crystal's structure and ground state.", "Without a U, r²SCAN can turn an insulating oxide or halide with moments into a metal.", "The magnetic orders were compared without spin–orbit coupling, which is strong on Ru, and can change which is lowest.", "r²SCAN can give a metal moments that are too large, or that the real one lacks, and can choose the wrong order."], "caution": "The crystal's structure or ground state is in some doubt; see the notes after the results.", "values": {"log_moment_slope_with_log_volume": 0.19, "hydrostatic_bulk_modulus_GPa": 150}, "structure": {"cell": {"a": 4.024, "c": 20.653}, "sites": [["Sr", "2a", 0, 0, 0], ["Sr", "2a", 0, 0, 0.1782], ["Sr", "2a", 0, 0, 0.3708], ["Hf", "2a", 0, 0, 0.7814], ["Ru", "2a", 0, 0, 0.5836], ["O", "2a", 0, 0, 0.4873], ["O", "2a", 0, 0, 0.6801], ["O", "2a", 0, 0, 0.8821], ["O", "4b", 0, 0.5, 0.0855], ["O", "4b", 0, 0.5, 0.28]], "relaxed_in": "r²SCAN", "starting_structure": "a calculated one, made by putting other elements into a structure from the Materials Project or the Crystallography Open Database and relaxing it with the learned potential PET-OMat"}, "ground_state": {"method": "r²SCAN", "program": "dft", "energy_above_hull_meV_per_atom": 44, "magnetic_order": "ferromagnetic", "kind_of_order_is_decided_in_this_method": false}, "notes_on_the_results": {"notes": ["With 2% less and more volume (steps of 0.02 in ln V), and the shape and atoms relaxed, in the same magnetic order, the pressure changes by +3.13 and −2.85 GPa, which is a bulk modulus of 150 GPa. Each 1% of volume changes a by 0.32% and c by 0.35%.", "The integral of the spin density's size, which is 0.18 μB per atom, changes by −0.37% when squeezed and by +0.40% when stretched, so d ln m/d ln V is 0.19. The net moment changes by −0.005 and +0.005 μB per formula unit.", "The remaining notes are on the crystal's structure and ground state.", "The magnetic order is undecided, since the lowest states are too close to rank with confidence."]}, "run_times": {"this_property": ["r²SCAN relaxation in a fixed cell, 8 runs (12 atoms, 560 k-points, spin-polarised): from 45 s (3 steps) to 4.2 min (5 steps) on 16 vCPUs (AMD EPYC), summing to 12 min."]}}